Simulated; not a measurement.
{"formula": "Rb2PuCl5", "space_group": "Pnma", "property": "orbital make-up of the electronic states", "method": {"name": "r²SCAN+U (U = 1 eV on Pu), with Löwdin's projections of the states", "program": "dft", "known_error": "We haven't tested it with a U on an f shell, and without a U another choice of orbitals often changes a share by 10 to 60% of itself, and typically moves a centre by 0.1 eV, or by 0.3 for an early metal's d and 0.7 for a metal's p."}, "notes": ["The DFT code projects the states on free atoms' orbitals, made orthogonal by Löwdin's method, and our own script averages over energy, so counts and shares are approximate.", "A shell's centre is the mean energy of the middle 80% of its filled states, over all its element's atoms, and its marks are the means around their 10% and 90% points. Its count includes its share of the bonds, so a formally empty shell has one too.", "Energies are from the valence-band top, and states are counted down to −12 eV, or −17 for Rb 4p, Pu 6d and Cl 3p. A shell may have gaps between its marks, so its centre is a mean and needn't be a level. Weight in a distant band can pull a mark far out, and the centre too.", "The U lowers the filled states of the shell that it acts on and raises the empty ones, so these figures depend on its size.", "In reality the 5f states of Pu are much changed by spin–orbit coupling and by correlation, which are left out, so their figures are only a rough guide.", "The shares of the highest filled and the lowest empty state are means over any states that are degenerate with them. Those within 0.3 eV can differ, since a flatter band nearby can outweigh that state.", "The rest of the states lies in shells that aren't named, such as most elements' outer s, or in no orbital, as between the atoms. Most metals' empty p shells aren't projected on, so their neighbours' counts and shares take in part of that weight.", "The d shell of Pu is wide enough to take in part of the neighbours' states, so its weight in the filled states can be too high.", "These states are calculated without spin–orbit coupling, which would split Rb 4p.", "The remaining notes are on the crystal's structure and ground state.", "With spin–orbit coupling a gap in r²SCAN+U is usually too narrow, so it needn't be nearer the real one than the gap without.", "r²SCAN+U can choose the wrong magnetic order, or give one to a crystal that really has none."], "caution": "The crystal's structure or ground state is in some doubt; see the notes after the results.", "structure": {"cell": {"a": 13.132, "b": 8.994, "c": 8.18}, "sites": [["Rb", "8d", 0.1692, 0.0066, 0.0603], ["Pu", "4c", 0.0028, 0.25, 0.5654], ["Cl", "4c", 0.0102, 0.25, 0.9081], ["Cl", "4c", 0.1794, 0.25, 0.3855], ["Cl", "4c", 0.3009, 0.25, 0.8473], ["Cl", "8d", 0.0714, 0.5403, 0.6651]], "relaxed_in": "r²SCAN+U (U = 1 eV on Pu)", "starting_structure": "a measured one from the Crystallography Open Database"}, "values": {"filled_shells": {"Rb 4p": {"electrons_per_atom": 6.0, "centre_eV": -9.71, "lower_mark_eV": -9.8, "upper_mark_eV": -9.6}, "Pu 6d": {"electrons_per_atom": 1.8, "centre_eV": null, "lower_mark_eV": null, "upper_mark_eV": -2.4}, "Pu 5f": {"electrons_per_atom": 5.2, "centre_eV": -0.58, "lower_mark_eV": -2.2, "upper_mark_eV": 0.0}, "Cl 3p": {"electrons_per_atom": 5.5, "centre_eV": -2.46, "lower_mark_eV": -3.5, "upper_mark_eV": -1.6}}, "shares_within_0.3_eV_of_the_valence_band_top_percent": {"Pu 5f": 93, "Cl 3p": 6, "the rest": 1}, "shares_within_0.3_eV_of_the_conduction_band_bottom_percent": {"Pu 5f": 93, "Cl 3p": 5, "Pu 6d": 1, "the rest": 1}, "shares_of_the_highest_filled_state_percent": {"Pu 5f": 91, "Cl 3p": 8, "the rest": 1}, "shares_of_the_lowest_empty_state_percent": {"Pu 5f": 95, "Cl 3p": 3, "Pu 6d": 1, "the rest": 1}, "other_spins_edge_below_the_valence_band_top_eV": 1.46, "other_spins_edge_above_the_conduction_band_bottom_eV": 1.64, "top_and_bottom_have_opposite_spins": false}, "ground_state": {"method": "r²SCAN+U", "program": "dft", "energy_above_hull_meV_per_atom": 0, "magnetic_order": "ferromagnetic", "kind_of_order_is_decided_in_this_method": false}, "notes_on_the_results": {"notes": ["Part of Pu 6d lies far down, among the s bands, which pull its lower mark down to −14.7 eV, and can pull its centre too, which comes out at −5.77 eV, so neither is given as a value.", "The highest energy at which Rb 4p holds most of the states is −9.59 eV, and the next band begins 5.45 eV above that.", "The remaining notes are on the crystal's structure and ground state.", "The crystal's relaxation moved far from the starting structure.", "The ground state's moments on plutonium are the spins alone, without the orbital moments that spin–orbit coupling brings. The real moments on plutonium, and their order, may be quite different, or they may vanish.", "The magnetic order is undecided, since the lowest states are too close to rank with confidence.", "The electrons with a U may settle in several states, and this is the lowest that a search found in this cell.", "The ground state's band edges weren't searched for again with spin–orbit coupling, so its gap with that may be too wide."]}, "run_times": {"this_property": ["r²SCAN+U single point with density of states (32 atoms, 3×3×3 k-mesh, 245-point k-mesh for the density of states, spin-polarised): 4.5 min on 16 vCPUs (AMD EPYC)."]}}